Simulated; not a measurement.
{"formula": "CrZrF6", "space_group": "I4/mmm", "property": "infrared spectrum", "method": {"name": "r²SCAN+U (U = 1 eV on Cr), from the harmonic vibrations at Γ and the Born charges, with those charges from Berry phases, and with the electronic permittivity in HSE06", "program": "dft", "known_error": "In our tests of r²SCAN on 200 measured infrared and Raman lines of 41 crystals, half of the frequencies were within 1.6% and nine in ten within 7%, soft ones worst, but no intensity was compared with a measurement; none of those tests was on a magnet."}, "notes": ["In our tests HSE06's electronic permittivity was 5% below the measured one in MnO, and 7 to 25% below PBEsol+U's in four oxides.", "The magnetic order has less symmetry than the atoms, and the modes are averaged over its domains, so any splitting that it causes is left out.", "The lines are at their harmonic, transverse frequencies, and a negative one is imaginary. Stability away from Γ wasn't calculated. Intensities are areas, averaged over directions and for a mole of the formula as it's written. A relative one has the largest as 100, and is null where symmetry forbids the line. Brackets give the direction of the field that is absorbed. Only the main shares of the kinetic energy are given. A line with no motion named may still stretch bonds.", "The remaining notes are on the crystal's structure and ground state.", "In our tests on five chlorides and bromides, the gap in r²SCAN with a U was up to 1.5 eV too narrow. We have tested no fluoride, whose gap may be several eV too narrow.", "r²SCAN+U can choose the wrong magnetic order, or give one to a crystal that really has none.", "With a U, an order of the d orbitals can distort a crystal far more than it really does."], "caution": "Some of these results are doubtful; see the notes after them.", "values": {"infrared_active_lines": 7, "strongest_line_cm-1": 515, "its_intensity_km_per_mol": 1779, "total_intensity_km_per_mol": 3126, "highest_polar_longitudinal_frequency_cm-1": 660, "lines": [{"frequency_cm-1": -24, "symmetry": "A2g", "relative_intensity": null, "raman_active": false, "kinetic_energy": "F 100%"}, {"frequency_cm-1": -19, "symmetry": "Eg", "relative_intensity": null, "raman_active": true, "kinetic_energy": "F 100%"}, {"frequency_cm-1": 100, "symmetry": "Eu (⊥ c)", "relative_intensity": 4, "raman_active": false, "kinetic_energy": "F 95%"}, {"frequency_cm-1": 147, "symmetry": "B1u", "relative_intensity": null, "raman_active": false, "kinetic_energy": "F 100%"}, {"frequency_cm-1": 182, "symmetry": "A2u (∥ c)", "relative_intensity": 12, "raman_active": false, "kinetic_energy": "Cr 76%, F 23%", "motion": "stretches Cr–F"}, {"frequency_cm-1": 195, "symmetry": "Eu (⊥ c)", "relative_intensity": 16, "raman_active": false, "kinetic_energy": "F 77%, Zr 17%"}, {"frequency_cm-1": 216, "symmetry": "A2u (∥ c)", "relative_intensity": 1, "raman_active": false, "kinetic_energy": "F 62%, Zr 34%"}, {"frequency_cm-1": 217, "symmetry": "Eg", "relative_intensity": null, "raman_active": true, "kinetic_energy": "F 100%"}, {"frequency_cm-1": 242, "symmetry": "B1g", "relative_intensity": null, "raman_active": true, "kinetic_energy": "F 100%"}, {"frequency_cm-1": 327, "symmetry": "Eu (⊥ c)", "relative_intensity": 0, "raman_active": false, "kinetic_energy": "Cr 64%, Zr 35%"}, {"frequency_cm-1": 443, "symmetry": "B2g", "relative_intensity": null, "raman_active": true, "kinetic_energy": "F 100%", "motion": "stretches Zr–F and Cr–F"}, {"frequency_cm-1": 490, "symmetry": "A1g", "relative_intensity": null, "raman_active": true, "kinetic_energy": "F 100%", "motion": "stretches Zr–F and Cr–F"}, {"frequency_cm-1": 510, "symmetry": "A2u (∥ c)", "relative_intensity": 43, "raman_active": false, "kinetic_energy": "F 71%, Zr 28%", "motion": "stretches Zr–F"}, {"frequency_cm-1": 515, "symmetry": "Eu (⊥ c)", "relative_intensity": 100, "raman_active": false, "kinetic_energy": "F 83%", "motion": "stretches Zr–F and Cr–F"}, {"frequency_cm-1": 646, "symmetry": "A1g", "relative_intensity": null, "raman_active": true, "kinetic_energy": "F 100%", "motion": "stretches Zr–F and Cr–F"}]}, "structure": {"cell": {"a": 5.701, "c": 8.592}, "sites": [["Cr", "2a", 0, 0, 0], ["Zr", "2b", 0, 0, 0.5], ["F", "4e", 0, 0, 0.2689], ["F", "8h", 0.2484, 0.2484, 0]], "relaxed_in": "r²SCAN+U (U = 1 eV on Cr)", "starting_structure": "a calculated one from the Materials Project"}, "ground_state": {"method": "r²SCAN+U", "program": "dft", "energy_above_hull_meV_per_atom": 37, "magnetic_order": "antiferromagnetic"}, "notes_on_the_results": {"notes": ["By symmetry, the optical modes are 2A1g + B1g + B2g + 2Eg, seen in Raman spectra alone; 3A2u + 4Eu, seen in infrared spectra alone; and A2g + B1u, seen in neither.", "The Born charges, as means over directions and each element's atoms, are 2.45 for Cr, 4.78 for Zr and −1.21 for F.", "The lowest vibration at Γ, at 24i cm⁻¹, is too near zero to tell whether the crystal would distort.", "The remaining notes are on the crystal's structure and ground state.", "The crystal's relaxation began in space group Fm-3m with 8 atoms in the primitive cell, and didn't keep that symmetry.", "The lowest calculated mixture of competing phases rests on the fitted energy of Cr, with which that metal's compounds are usually off by 0.1 eV for each of its atoms, and seldom by over 0.3. Alloys and other metal-rich compounds of Cr are left out in r²SCAN+U, and one of them might lower the mixture."]}, "run_times": {"this_property": ["r²SCAN+U finite-difference Γ-point phonons with their ground state (16 atoms, 72 k-points, spin-polarised): 9.9 min on 16 vCPUs (AMD EPYC).", "r²SCAN+U single point with Berry-phase polarisation, 9 runs (16 atoms, 100 k-points, spin-polarised): 70 s to 2.5 min each on 4 vCPUs (AMD EPYC), summing to 19 min.", "r²SCAN+U single point with Berry-phase polarisation, 5 runs (16 atoms, 100 k-points, spin-polarised): 49 to 89 s each on 16 vCPUs, summing to 5.6 min.", "HSE06 single point (16 atoms, 16 k-points, spin-polarised): 86 s on 16 vCPUs (AMD EPYC).", "HSE06 DFPT permittivity and Born charges with their ground state (16 atoms, 16 k-points, spin-polarised): 7.8 min on 32 vCPUs (AMD EPYC).", "Together these used 9.9 vCPU-hours."]}}